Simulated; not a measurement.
{"formula": "Rh3Ge2", "space_group": "P-3m1", "property": "Bader charges", "method": {"name": "r²SCAN, with Bader's analysis of the density", "program": "our DFT code", "known_error": "In our tests on over 100 crystals, our DFT code's and VASP's mean charges of an element differed by 0.01 e in the median, and by about 0.3 e at most, in perchlorates, where our DFT code's match a calculation with all the electrons."}, "notes": ["A Bader charge is not an oxidation state: in a salt it's usually smaller, and in an alloy it also counts how the atoms share the space.", "Our own script averages the atoms' charges, and gives any maximum of the density on a bond between two like atoms of a non-metal or metalloid to those atoms.", "Electrons between the atoms, as in an electride, count as an atom's unless the density has a maximum there."], "structure": {"cell": {"a": 4.07, "c": 5.222}, "sites": [["Rh", "1a", 0, 0, 0], ["Rh", "2d", "1/3", "2/3", 0.3236], ["Ge", "2d", "1/3", "2/3", 0.7937]], "relaxed_in": "r²SCAN", "starting_structure": "a calculated one from the Open Quantum Materials Database"}, "values": {"mean_charges_e": {"Rh": -0.34, "Ge": 0.52}, "mean_basin_volumes_Å3": {"Rh": 16.8, "Ge": 12.3}}, "ground_state": {"method": "r²SCAN", "program": "our DFT code", "energy_above_hull_meV_per_atom": 0, "magnetic_order": "none"}, "run_times": {"this_property": ["Our DFT code, r²SCAN single point with Bader charges (5 atoms, 1,152 k-points): 12 s on 4 vCPUs (AMD EPYC)."]}}